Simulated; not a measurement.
{"film": "amorphous In–Zn oxide (In:Zn = 1:1)", "defect": "an oxygen vacancy", "method": "Plane-wave PAW DFT in VASP 6.6.1, with the potentials In_d, Ga_d_GW, Zn, O and H, at 450 eV, in a periodic amorphous cell of about 72 metal atoms, made self-consistent at the one k-point (¼, ¼, ¼). Each run begins with a rough one in PBEsol, which in a charged cell gives a BRMIX warning, as it starts from neutral atoms. Every run is a single point at a structure that r²SCAN relaxed in our DFT code, in a cell that a learned potential had quenched. A defect's structure is a minimum from a search about one site. It needn't be the lowest there, nor its charge the stable one. The cell has one defect for about 100 O, and a uniform background cancels any charge. Its O are matched to the perfect film's by the least movement, which also names any vacant site, and a distance from the defect is from the nearest of that site and its H. r²SCAN and LAK are meta-GGAs, and HSE06 is a screened hybrid. A shift is a core electron's binding energy, as XPS sees it, less its element's mean in the perfect cell. An initial-state shift has no hole, and is that of the depth of r²SCAN's 1s level, for the metals too. A shift with the hole comes from the cost in total energy of taking an electron from one atom's O 1s, In 3d, Ga 2p or Zn 2p shell and out of the cell, while the valence electrons relax, without spin, and the atoms and the other core electrons are held. That cost less the 1s level's depth is set against its mean over eight O, or two atoms of that metal, drawn at random from the perfect cell, and the difference is added to the initial-state shift. A defect's cell is aligned with the perfect one on the levels of the half of the atoms that lie furthest from the defect. The atoms described are any hydroxyl's O, the nearest metal to any H on metal and, where electrons are trapped, the nearby metal or pair of metals whose spheres gain most s electrons in r²SCAN. Beside an H, those must also match the metals that hold the electrons in our DFT code. If that leaves no O or no metal, the most changed one is added, which is that within 4 Å whose 1s level the defect moves most, up or down. In, Ga and Zn count as bonded to O within 2.65, 2.35 and 2.5 Å, and to H within 2.45, 2.2 and 2.25, and H to O within 1.3.", "film's_making": "The film is modelled by 7 cubic, periodic and stoichiometric cells of 162 atoms, with no surface and no hydrogen of their own. A learned potential cooled each from a melt, at 10 K/ps from 1,900 to 700 K, at no pressure. 5 more of this film's cells were dropped for beginning to crystallise. r²SCAN relaxed the cells to zero pressure, though a cube keeps a shear stress of about 1 GPa, and aged them: it put a vacancy (neutral, and +2) or a proton at each O, or a hydride beside each metal atom, relaxed, undid that and relaxed again, and kept any form that was over 0.04 eV lower with no O–O or metal–metal bond. A wider search can still find lower ones. A sputtered or ALD film isn't made so, and its structure may differ.", "known_errors": "An initial-state shift can have the wrong sign beside a defect: in our first 450 or so defects, r²SCAN's hole added 0.4 to 1.0 eV at a hydroxyl, and took 0.3 to 1.0 eV from a metal with trapped electrons, 0.2 ± 0.1 from a hydride's metal and 0.1 ± 0.2 from an O beside a vacancy. Beside a charged defect that was alone, with no free carriers, the shifts would be roughly 0.2 eV higher for each positive charge and lower for each negative one, which can be 100% of them, and that isn't added. The few drawn atoms leave the zero of the shifts with a hole unsure by about 0.04 eV, or 8% of a shift of 0.5 eV. In five defects' cells, a cutoff of 600 eV or four k-points moved r²SCAN's shifts by at most 0.01 eV, or 2% of their mean size. Between gases, such shifts were within about 5% of those of PySCF with all electrons, though each metal had only two or three gases. No larger cell was tried, and no second code has repeated a film.", "lab_check": "Against hydroxyls' measured O 1s shifts in eight crystalline hydroxides and oxyhydroxides, r²SCAN's were 14% (0.16 eV) off on average, mostly too small, which passes our bar of 25%. LAK's and HSE06's were 12% off. In amorphous InGaZnO₄, ZnGa₂O₄ and ZnAl₂O₄, seven separations of O 1s from a metal's line, less the same in that metal's own oxide, were 92% (0.23 eV) off in r²SCAN, which misses that bar, though the sources themselves scatter by 0.1 to 0.3 eV. The shifts of metal–metal bonds in GaSe and InSe had the right sign and were 33% too small, but are too few for a test. No shift at a vacancy or a hydride was checked.", "series": "XPS shifts: oxygen vacancies in amorphous In–Zn oxide (In:Zn = 1:1)", "cell": {"name": "cell 5, site 105", "atoms_with_no_defect": "In36 Zn36 O90", "side_Å": 12.79, "film's_density_g/cm³": 6.32}, "charge": "0", "metals_about_the_vacant_site_in_the_perfect_film": "InZn2", "atoms_within_4_Å_of_the_defect_or_described_below,_by_their_numbers_in_this_cell,_xyz_in_Å": "the vacant site: 0.00 0.00 0.00; Zn 69: -1.35 -0.46 -0.83; In 20: -0.46 -0.94 1.51; Zn 54: 0.78 2.13 0.49; O 92: 0.92 1.12 2.10; O 146: -1.58 1.08 -1.97; O 128: 1.93 -2.26 -0.83; O 129: -0.73 3.27 -0.01; O 107: -1.91 -2.09 -1.80; O 80: -3.31 -0.52 -0.09; Zn 48: 3.22 -0.99 -0.35; O 157: 0.76 -2.53 2.17; Zn 39: -2.35 2.42 -0.75; O 142: -1.05 -0.36 3.41; O 118: 2.13 2.79 -0.80; Zn 61: -0.26 1.39 -3.33; O 115: 3.57 0.44 0.89; Zn 45: 1.69 -3.30 0.72; O 79: -2.09 -2.77 1.66", "about_this_form": ["This form is a minimum in r²SCAN, but not in HSE06. Relaxing it in HSE06 in our DFT code led to another structure, with a move of 0.6 Å. All values here, HSE06's included, are at r²SCAN's structure.", "In r²SCAN this form's highest filled level lies 0.3 to 0.7 eV under the conduction edge. "], "atoms": [{"line": "O 1s of atom 79", "is": "the most changed O within 4 Å", "neighbours_(and_how_many_O_each_metal_has)": "Zn at 1.94 Å (4 O), Zn at 2.04 Å (4 O), In at 2.17 Å (6 O), In at 2.45 Å (4 O)", "from_the_defect_Å": 3.85, "in_the_perfect_film": "Zn at 1.98 Å (4 O), Zn at 2.10 Å (4 O), In at 2.20 Å (6 O), In at 2.31 Å (5 O)", "moved_from_there_Å": 0.19, "initial-state_shift_in_r²SCAN_eV": -0.28, "of_which_the_change_from_the_perfect_film_eV": -0.38, "shift_with_the_hole_eV": {"r²SCAN": -0.41, "LAK": -0.43, "HSE06": -0.47}}, {"line": "In 3d of atom 20", "is": "a metal with a share of the trapped electrons", "neighbours": "O at 2.08, 2.11, 2.45 and 2.55 Å; nearest metal Zn at 2.55 Å", "from_the_defect_Å": 1.84, "in_the_perfect_film": "O at 2.03, 2.03, 2.06, 2.31 and 2.54 Å; nearest metal Zn at 3.12 Å", "moved_from_there_Å": 0.25, "s_electrons_gained_in_r²SCAN": 0.15, "initial-state_shift_in_r²SCAN_eV": -0.13, "of_which_the_change_from_the_perfect_film_eV": -0.02, "shift_with_the_hole_eV": {"r²SCAN": -0.55, "LAK": -0.63, "HSE06": -0.64}}], "other_atoms_within_4_Å": {"columns": "the atom (and its neighbours), its distance from the defect in Å, its initial-state shift in r²SCAN, and the change in that from the perfect film, in eV", "rows": ["Zn 69 (3 O, was 4 O) 1.65 0.47 0.77", "Zn 54 (3 O, was 4 O) 2.32 0.96 0.91", "O 92 (In3Zn) 2.55 0.02 0.38", "O 146 (Zn4) 2.75 0.11 0.12", "O 128 (InZn2) 3.08 0.05 0.09", "O 129 (In2Zn2) 3.35 0.34 0.17", "O 107 (In2Zn2) 3.35 -0.10 -0.15", "O 80 (InZn3) 3.35 -0.09 -0.09", "Zn 48 (4 O) 3.39 0.07 0.04", "O 157 (InZn3) 3.42 -0.16 -0.16", "Zn 39 (4 O) 3.46 0.38 0.06", "O 142 (In2Zn) 3.59 -0.39 -0.16", "O 118 (In2Zn2) 3.60 0.60 0.20", "Zn 61 (4 O) 3.62 0.14 0.02", "O 115 (InZn3) 3.71 -0.41 0.01", "Zn 45 (3 O) 3.78 0.54 -0.06"]}, "initial-state_shifts_in_r²SCAN_of_the_cell's_89_O": {"mean_change_from_the_perfect_film_of_the_11_within_4_Å_eV": 0.0, "greatest_eV": {"here": 0.6, "at_the_same_sites_in_the_perfect_film": 0.54}, "number_over_+0.8_eV": {"here": 0, "at_the_same_sites_in_the_perfect_film": 0}}, "mean_seconds_for_one_hole_on_16_vCPUs,_with_the_last_two_starting_from_r²SCAN's_orbitals": {"the start in PBEsol": 196, "r²SCAN": 420, "LAK": 440, "HSE06": 1882}, "run_times": ["r²SCAN ground state, with core levels and field gradients, in VASP, 2 runs (161 to 162 atoms): 937 to 1,143 s each on 16 vCPUs (AMD EPYC).", "single points with a core hole in r²SCAN, then LAK, then HSE06, in VASP, 2 runs (161 atoms): 2,767 to 3,111 s each on 16 vCPUs (AMD EPYC).", "LAK ground state, with core levels and field gradients, in VASP (161 atoms): 692 s on 16 vCPUs (Intel Xeon).", "HSE06 ground state, with core levels and field gradients, in VASP (161 atoms): 2,442 s on 16 vCPUs (AMD EPYC)."]}